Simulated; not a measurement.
{"formula": "Ca3Pd2Ag2", "space_group": "Cmmm", "property": "orbital make-up of the electronic states", "method": {"name": "r²SCAN, with Löwdin's projections of the states", "program": "our DFT code", "known_error": "In our tests on 61 crystals, our DFT code and VASP agreed within 0.05 eV on a centre and 1 point on a share nine times in ten, but another choice of orbitals often changes a share by 10 to 60% of itself, and typically moves a centre by 0.1 eV, or by 0.3 for an early metal's d and 0.7 for a metal's p."}, "notes": ["Our DFT code projects the states on free atoms' orbitals, made orthogonal by Löwdin's method, and our own script averages over energy, so counts and shares are approximate.", "A shell's centre is the mean energy of the middle 80% of its filled states, over all its element's atoms, and its marks are the means around their 10% and 90% points. Its count includes its share of the bonds, so a formally empty shell has one too.", "Energies are from the Fermi level, and states are counted down to −12 eV. A shell may have gaps between its marks, so its centre is a mean and needn't be a level. Weight in a distant band can pull a mark far out, and the centre too.", "Densities of states are of both spins, and are converged to about 5%, except beside narrow peaks and in dips. Those at the Fermi level are averaged over about 0.1 eV, so beside a steep edge they take in its tail.", "The empty d shell of Ca is projected on for the shares, and not for the counts.", "The d shell of Ca is wide enough to take in part of the neighbours' states, so its weight at the Fermi level can be too high."], "caution": "Some of these results are doubtful; see the notes after them.", "values": {"filled_shells": {"Pd 4d": {"electrons_per_atom": 9.7, "centre_eV": -2.8, "lower_mark_eV": -3.8, "upper_mark_eV": -1.7}, "Ag 4d": {"electrons_per_atom": 9.9, "centre_eV": -4.92, "lower_mark_eV": -5.3, "upper_mark_eV": -4.4}}, "states_at_the_fermi_level_per_eV_per_atom": 0.42, "mean_states_per_eV_per_atom_in_ranges_from_the_fermi_level": {"−1.5 to 0 eV": 0.35, "−0.3 to 0 eV": 0.38, "0 to 0.3 eV": 0.48, "0 to 1.5 eV": 0.52}, "shares_at_the_fermi_level_percent": {"Ca 3d": 36, "Pd 4d": 9, "Ag 4d": 2, "the rest": 53}, "states_at_the_fermi_level_per_eV_per_atom_of_its_element": {"Ca 3d": 0.36, "Pd 4d": 0.13, "Ag 4d": 0.033}}, "structure": {"cell": {"a": 4.075, "b": 20.718, "c": 3.848}, "sites": [["Ca", "2a", 0, 0, 0], ["Ca", "4i", 0, 0.173, 0], ["Pd", "4j", 0, 0.2938, 0.5], ["Ag", "4j", 0, 0.4266, 0.5]], "relaxed_in": "r²SCAN", "starting_structure": "a calculated one from the Alexandria database"}, "ground_state": {"method": "r²SCAN", "program": "our DFT code", "energy_above_hull_meV_per_atom": 71, "magnetic_order": "none"}, "notes_on_the_results": {"notes": ["Within 1.5 eV of the Fermi level the density of states, per eV and atom and averaged over about 0.1 eV, is highest (0.78) at the lower end of that range. Within 1.5 eV of the Fermi level it is lowest (0.28) at −0.95 eV.", "The rest of the states lies in shells that aren't named, such as most elements' outer s, or in no orbital, as between the atoms. At the Fermi level it is so large that the named shells are a poor description. Most metals' empty p shells aren't projected on, so their neighbours' counts and shares take in part of that weight."]}, "run_times": {"this_property": ["Our DFT code, r²SCAN single point with density of states, 2 runs (7 atoms, 9×9×9 k-mesh, 17×17×17 k-mesh for the density of states): 36 to 39 s each on 16 vCPUs (AMD EPYC).", "Of these, the runs added for the analysis of the shells (methods run: r²SCAN) used 9.6 vCPU-minutes.", "Of these, the runs added for the analysis of the Fermi level (methods run: r²SCAN) used 10 vCPU-minutes.", "A calculation may also rest on runs that weren't added for it."]}}